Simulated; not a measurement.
{"series": "Core levels after adsorption of compounds of Mo on bare Cu(100)", "what_changes": "the ligands", "about": "These values are gathered from the members' own records, and the series may have further members that aren't given here. A pair of members is compared in the methods that have both. The methods disagree on it if two put it in opposite orders, each by more than any stated margin, and it's otherwise too close to tell if one is within that margin. Signs are counted likewise. A percentage is null where the mean size is within the margin. Agreement between methods doesn't show that they're right.", "quantities": [{"quantity": "Mo 3d5/2 binding energy from the Fermi level, in eV", "methods_and_checks": ["Plane-wave PAW DFT in VASP 6.6.1, as the difference of total energies with and without a core hole, corrected on a surface for the hole's periodic images. Each functional takes the same structure, which r²SCAN+rVV10 in our DFT code relaxed, mostly from a learned potential's proposal. Each element's binding energies are tied to one measured line, so the functionals' agreement on their size shows little, and it's their changes between members that test them. The runs have a frozen core, and on our test molecules r²SCAN's 2p shifts of Al, Si, P and S were on average 6 to 7% larger than all-electron PySCF's, by up to 0.6 eV, and some metals' were off by as large a share or more. A small shift whose initial- and final-state parts nearly cancel can be off by a larger one. A member with unlike atoms of an element gives the sort that its note names. Unless the quantity names an element, that atom can be of another element from one member to the next, as the one that binds comes first. Outside metals each face has its own zero, its vacuum level, so a change of binding energy between faces includes that of their potentials, and spectra wouldn't show it as it stands. Members can differ in their site and coverage, and their own records have the known errors."], "members": [{"member": "MoO2Cl2", "note": "3d5/2 of Mo in MoO2Cl2, bonded to 2 O and 2 Cl, and to Cu of the surface; its sort is unchecked against measurements", "r²SCAN": 229.68, "RPBE": 229.51, "PBEsol": 229.49}, {"member": "Mo(CO)6", "note": "", "r²SCAN": 228.46, "RPBE": 228.45, "PBEsol": 228.39}], "agreement": {"margin": 0.1, "all methods": {"on_each_member's_sign": {"agree": 2, "disagree": 0}, "on_each_pair's_order": {"agree": 1, "disagree": 0}}, "RPBE against r²SCAN": {"on_each_member's_sign": {"agree": 2, "disagree": 0}, "on_each_pair's_order": {"agree": 1, "disagree": 0}, "mean_difference": -0.09, "mean_absolute_difference_as_percent_of_the_mean_size": 0.0, "mean_absolute_difference_in_changes_between_members_as_percent_of_their_mean_size": 13.1}, "PBEsol against r²SCAN": {"on_each_member's_sign": {"agree": 2, "disagree": 0}, "on_each_pair's_order": {"agree": 1, "disagree": 0}, "mean_difference": -0.13, "mean_absolute_difference_as_percent_of_the_mean_size": 0.1, "mean_absolute_difference_in_changes_between_members_as_percent_of_their_mean_size": 9.8}}}, {"quantity": "shift of the named atom's line from the free molecule's, in eV", "methods_and_checks": ["Plane-wave PAW DFT in VASP 6.6.1, as the difference of total energies with and without a core hole, corrected on a surface for the hole's periodic images. Each functional takes the same structure, which r²SCAN+rVV10 in our DFT code relaxed, mostly from a learned potential's proposal. Each element's binding energies are tied to one measured line, so the functionals' agreement on their size shows little, and it's their changes between members that test them. The runs have a frozen core, and on our test molecules r²SCAN's 2p shifts of Al, Si, P and S were on average 6 to 7% larger than all-electron PySCF's, by up to 0.6 eV, and some metals' were off by as large a share or more. A small shift whose initial- and final-state parts nearly cancel can be off by a larger one. A member with unlike atoms of an element gives the sort that its note names. Unless the quantity names an element, that atom can be of another element from one member to the next, as the one that binds comes first. Outside metals each face has its own zero, its vacuum level, so a change of binding energy between faces includes that of their potentials, and spectra wouldn't show it as it stands. Members can differ in their site and coverage, and their own records have the known errors."], "members": [{"member": "MoO2Cl2", "note": "3d5/2 of Mo in MoO2Cl2, bonded to 2 O and 2 Cl, and to Cu of the surface; counted from free MoO2Cl2's Mo bonded to 2 O and 2 Cl; its sort is unchecked against measurements", "r²SCAN": -5.34, "RPBE": -5.27, "PBEsol": -4.97}, {"member": "Mo(CO)6", "note": "", "r²SCAN": -1.8, "RPBE": -1.89, "PBEsol": -1.72}], "agreement": {"margin": 0.1, "all methods": {"on_each_member's_sign": {"agree": 2, "disagree": 0}, "on_each_pair's_order": {"agree": 1, "disagree": 0}}, "RPBE against r²SCAN": {"on_each_member's_sign": {"agree": 2, "disagree": 0}, "on_each_pair's_order": {"agree": 1, "disagree": 0}, "mean_difference": -0.01, "mean_absolute_difference_as_percent_of_the_mean_size": 2.2, "mean_absolute_difference_in_changes_between_members_as_percent_of_their_mean_size": 4.5}, "PBEsol against r²SCAN": {"on_each_member's_sign": {"agree": 2, "disagree": 0}, "on_each_pair's_order": {"agree": 1, "disagree": 0}, "mean_difference": 0.225, "mean_absolute_difference_as_percent_of_the_mean_size": 6.3, "mean_absolute_difference_in_changes_between_members_as_percent_of_their_mean_size": 8.2}}}, {"quantity": "O 1s binding energy from the Fermi level, in eV", "methods_and_checks": ["Plane-wave PAW DFT in VASP 6.6.1, as the difference of total energies with and without a core hole, corrected on a surface for the hole's periodic images. Each functional takes the same structure, which r²SCAN+rVV10 in our DFT code relaxed, mostly from a learned potential's proposal. Each element's binding energies are tied to one measured line, so the functionals' agreement on their size shows little, and it's their changes between members that test them. The runs have a frozen core, and on our test molecules r²SCAN's 2p shifts of Al, Si, P and S were on average 6 to 7% larger than all-electron PySCF's, by up to 0.6 eV, and some metals' were off by as large a share or more. A small shift whose initial- and final-state parts nearly cancel can be off by a larger one. A member with unlike atoms of an element gives the sort that its note names. Unless the quantity names an element, that atom can be of another element from one member to the next, as the one that binds comes first. Outside metals each face has its own zero, its vacuum level, so a change of binding energy between faces includes that of their potentials, and spectra wouldn't show it as it stands. Members can differ in their site and coverage, and their own records have the known errors."], "members": [{"member": "MoO2Cl2", "note": "1s of O in MoO2Cl2, bonded to Mo, and to 2 Cu of the surface; its sort is unchecked against measurements", "r²SCAN": 530.52, "RPBE": 530.54, "PBEsol": 530.74}, {"member": "Mo(CO)6", "note": "", "r²SCAN": 531.3, "RPBE": 531.29, "PBEsol": 531.44}], "agreement": {"margin": 0.1, "all methods": {"on_each_member's_sign": {"agree": 2, "disagree": 0}, "on_each_pair's_order": {"agree": 1, "disagree": 0}}, "RPBE against r²SCAN": {"on_each_member's_sign": {"agree": 2, "disagree": 0}, "on_each_pair's_order": {"agree": 1, "disagree": 0}, "mean_difference": 0.005, "mean_absolute_difference_as_percent_of_the_mean_size": 0.0, "mean_absolute_difference_in_changes_between_members_as_percent_of_their_mean_size": 3.8}, "PBEsol against r²SCAN": {"on_each_member's_sign": {"agree": 2, "disagree": 0}, "on_each_pair's_order": {"agree": 1, "disagree": 0}, "mean_difference": 0.18, "mean_absolute_difference_as_percent_of_the_mean_size": 0.0, "mean_absolute_difference_in_changes_between_members_as_percent_of_their_mean_size": 10.3}}}, {"quantity": "shift from the substrate's own line, of a surface atom that the species has changed, in eV", "methods_and_checks": ["Plane-wave PAW DFT in VASP 6.6.1, as the difference of total energies with and without a core hole, corrected on a surface for the hole's periodic images. Each functional takes the same structure, which r²SCAN+rVV10 in our DFT code relaxed, mostly from a learned potential's proposal. Each element's binding energies are tied to one measured line, so the functionals' agreement on their size shows little, and it's their changes between members that test them. The runs have a frozen core, and on our test molecules r²SCAN's 2p shifts of Al, Si, P and S were on average 6 to 7% larger than all-electron PySCF's, by up to 0.6 eV, and some metals' were off by as large a share or more. A small shift whose initial- and final-state parts nearly cancel can be off by a larger one. A member with unlike atoms of an element gives the sort that its note names. Unless the quantity names an element, that atom can be of another element from one member to the next, as the one that binds comes first. Outside metals each face has its own zero, its vacuum level, so a change of binding energy between faces includes that of their potentials, and spectra wouldn't show it as it stands. Members can differ in their site and coverage, and their own records have the known errors."], "members": [{"member": "MoO2Cl2", "note": "2p3/2 of surface Cu bonded to 8 Cu, and to O of the species; its sort is unchecked against measurements", "r²SCAN": -0.28, "RPBE": -0.28, "PBEsol": -0.28}, {"member": "Mo(CO)6", "note": "2p3/2 of surface Cu bonded to 8 Cu, and to C of the species; its sort is unchecked against measurements", "r²SCAN": 0.3, "RPBE": 0.28, "PBEsol": 0.29}], "agreement": {"margin": 0.1, "all methods": {"on_each_member's_sign": {"agree": 2, "disagree": 0}, "on_each_pair's_order": {"agree": 1, "disagree": 0}}, "RPBE against r²SCAN": {"on_each_member's_sign": {"agree": 2, "disagree": 0}, "on_each_pair's_order": {"agree": 1, "disagree": 0}, "mean_difference": -0.01, "mean_absolute_difference_as_percent_of_the_mean_size": 3.4, "mean_absolute_difference_in_changes_between_members_as_percent_of_their_mean_size": 3.4}, "PBEsol against r²SCAN": {"on_each_member's_sign": {"agree": 2, "disagree": 0}, "on_each_pair's_order": {"agree": 1, "disagree": 0}, "mean_difference": -0.005, "mean_absolute_difference_as_percent_of_the_mean_size": 1.7, "mean_absolute_difference_in_changes_between_members_as_percent_of_their_mean_size": 1.7}}}]}